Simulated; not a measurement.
{"formula": "Zr5RhCu4", "space_group": "P4/mmm", "property": "magnetic ground state among collinear orders", "method": {"name": "r²SCAN", "program": "dft", "known_error": "On metals with no moment on V to Ni or in an f shell in our tests, it told rightly whether a magnet has a net moment or is an antiferromagnet in 4 of 7, gave moments to 7 of 18 that have no magnetic order, and made weak magnets' moments several times too large. Its competing phases and elements may have used any of our builds. Put on one zero, their energies agreed within 0.13 meV per atom in nine of ten, but about one magnetic run in fifty ended in another state."}, "notes": ["The moments are spins alone, and a site's is that within a sphere whose radius is about 0.4 of its atom's shortest bond.", "A label such as Zr1 counts that element's sites, in the structure's order.", "r²SCAN can give a metal moments that are too large, or that the real one lacks, and can choose the wrong order."], "caution": "Some of these results are doubtful; see the notes after them.", "values": {"magnetic_order": "antiferromagnetic", "kind_of_order_is_decided_in_this_method": false, "net_moment_μB_per_formula_unit": 0.0, "site_moments_μB": {"Zr1": [0.38, -0.38], "Zr2": [0.39, -0.39], "Zr3": [0.09, -0.09], "Cu1": [0.09, -0.09], "Cu2": [0.06, -0.06]}, "list_of_orders": [{"order": "the ground state's order (spins opposed in none of the Zr1–Zr2 pairs at 3.23 Å, none of the Zr1–Zr1 pairs at 3.29 Å and all of the Zr2–Zr2 pairs at 9.63 Å)", "energy_meV_per_magnetic_atom": -0.7}, {"order": "parallel spins", "energy_meV_per_magnetic_atom": 0}, {"order": "spins opposed in half of the Zr1–Zr2 pairs at 3.23 Å, none of the Zr1–Zr1 pairs at 3.29 Å and all of the Zr2–Zr2 pairs at 9.63 Å", "energy_meV_per_magnetic_atom": 10.9}]}, "structure": {"cell": {"a": 3.292, "c": 16.06}, "sites": [["Zr", "1a", 0, 0, 0], ["Zr", "2g", 0, 0, 0.2007], ["Zr", "2g", 0, 0, 0.3998], ["Rh", "1d", 0.5, 0.5, 0.5], ["Cu", "2h", 0.5, 0.5, 0.0991], ["Cu", "2h", 0.5, 0.5, 0.3015]], "relaxed_in": "r²SCAN", "starting_structure": "a calculated one from the Alexandria database"}, "ground_state": {"method": "r²SCAN", "program": "dft", "energy_above_hull_meV_per_atom": 59}, "notes_on_the_results": {"notes": ["By their coarse meshes of k-points, the list's energies can be several meV off.", "The magnetic order is undecided, since the lowest states are too close to rank with confidence. One of them has a net moment of 2.4 μB per formula unit, and the values are for another. Spins are parallel out to 9.31 Å, and opposed in all of the Zr2–Zr2 pairs at 9.61 Å and in none at 9.78 Å. The spins form (001) layers 3.2 to 9.6 Å apart, three up and three down.", "This is the lowest state found from 15 collinear starts. The list's distances and energies, per magnetic atom, are from rougher runs with fewer k-points, on the structure relaxed from parallel spins. With the two compared states relaxed and with the full k-points, this state lies 1.1 meV per magnetic atom below parallel spins. The list leaves out further states, from +19.3 up. The atoms that count as magnetic here are 3/5 of the Zr."]}}